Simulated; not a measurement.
{"formula": "SrNb(BO3)2", "space_group": "P-1", "property": "refractive index and optical absorption", "method": {"name": "r²SCAN by independent particles, moved to HSE06's gap, without excitons, local fields, phonons or spin–orbit coupling", "program": "dft", "known_error": "We have no test on magnets, and in our tests on 54 other crystals with direct gaps over 1.2 eV, it missed the refractive index measured below the gap by 3% on average."}, "notes": ["The onsets share the error of HSE06's gap. In our one test on a magnet of a 4d or 5d metal HSE06's gap was about 2 eV wider than the measured one, and in 44 magnetic insulators of 3d metals it missed by 0.7 eV on average.", "Coordinates of k are in the reciprocal axes of the conventional cell.", "The remaining notes are on the crystal's structure and ground state.", "r²SCAN can choose the wrong magnetic order, or give one to a crystal that really has none."], "caution": "Some of these results are doubtful; see the notes after them.", "values": {"refractive_index_at_long_wavelengths": 1.83, "electronic_permittivity": 3.37, "refractive_index_at_589_nm": 2.04, "refractive_index_at_589_nm_by_polarisation": {"nearly perpendicular to the ab plane": 1.8, "at 11° from b": 2.03, "at 39° from a": 2.26}, "birefringence_at_long_wavelengths": 0.141, "birefringence_at_589_nm": 0.462, "abbe_number": null, "onset_of_direct_absorption_at_1_per_μm_eV": 2.07, "onset_above_band_gap_eV": 0.16, "onset_of_direct_absorption_at_10_per_μm_eV": 5.76, "direct_absorption_at_589_nm_per_μm": 1.8, "efficiency_of_an_ideal_solar_cell_0.5_μm_thick_by_direct_absorption_percent": 10.3}, "structure": {"cell": {"a": 4.942, "b": 4.985, "c": 6.171, "alpha": 66.95, "beta": 89.84, "gamma": 61.45}, "sites": [["Sr", "1a", 0, 0, 0], ["Nb", "1f", 0.5, 0, 0.5], ["B", "2i", 0.2344, 0.52, 0.7147], ["O", "2i", 0.0612, 0.4288, 0.2798], ["O", "2i", 0.296, 0.7664, 0.711], ["O", "2i", 0.4812, 0.2206, 0.7287]], "relaxed_in": "r²SCAN", "starting_structure": "a calculated one from the Alexandria database"}, "ground_state": {"method": "r²SCAN", "program": "dft", "energy_above_hull_meV_per_atom": 71, "magnetic_order": "ferromagnetic", "kind_of_order_is_decided_in_this_method": false}, "notes_on_the_results": {"notes": ["Every transition is moved up by 1.38 eV, which makes the least direct gap 2.06 eV, as in HSE06. The band gap in HSE06 is 1.92 eV, and without phonons nothing is absorbed between the two.", "The transition across r²SCAN's least direct gap, at a point near k = (0.3, −0.05, 0.14), is weak: its Kane energy 2|p|²/m is 0.02 eV, as a mean over polarisations. No transition at that point up to 3.0 eV higher has a mean Kane energy of 1 eV.", "Some polarisation reaches 1 per μm at 2.06 eV, and at 2.28 eV all of them do, a spread of 0.22 eV. The first polarisation lies at 59° from b and the last nearly perpendicular to the ab plane, 88° apart.", "Up to 9 eV, the mean ε₂, smoothed by 0.1 eV, has peaks of 0.91 at 2.3 eV, 0.21 at 4.8 eV and 3.3 at 7.1 eV.", "Light of 589 nm lies above the direct gap, so the index there is the real part of a complex one, which we haven't tested and which can change fast with the wavelength. The mean index doesn't rise from 656 nm to 486, where it is 1.91 and 1.72, so it has no Abbe number.", "Sunlight (AM1.5G) offers 16.6 mA/cm² above the band gap of 1.92 eV, of which a film 500 nm thick on a mirror, with no reflection at its front, absorbs 7.0 by direct transitions. With only the radiative loss of a perfect absorber with that gap, a film's efficiency would be 10.3%. That is as uncertain as the absorption near the edge.", "The shift exceeds the gap that it corrects, so the strength of the absorption near the edge is uncertain. Where that absorption is strong, the index is uncertain too, even at long wavelengths. In a magnet one shift for all transitions is crude, and those within an ion's own shell, which colour many such crystals, are missing.", "HSE06 can hold up moments and open a false gap in a compound of a 4d or 5d metal that is really a metal, as many ruthenates and molybdates are.", "The remaining notes are on the crystal's structure and ground state.", "The magnetic order is undecided, since the lowest states are too close to rank with confidence.", "The gap depends on the order: in r²SCAN and on the same k-points, another state, with opposed spins and no net moment, has a gap that is 0.07 eV wider.", "Without a U, the gap in r²SCAN of a compound with moments on an open d shell can be several times too narrow."]}, "run_times": {"this_property": ["HSE06 single point with band energies (10 atoms, 60 k-points, bands at 9 k-points, spin-polarised): 26 s on 16 vCPUs (AMD EPYC).", "r²SCAN single point with independent-particle optics (10 atoms, 384 k-points, 71 bands, k·p interpolation between the k-points, spin-polarised): 39 s on 16 vCPUs (AMD EPYC).", "r²SCAN single point with independent-particle optics (10 atoms, 384 k-points, 1 k-point for the optics, 24 empty bands, spin-polarised): 29 s on 16 vCPUs (AMD EPYC).", "Together these used 25 vCPU-minutes."]}}